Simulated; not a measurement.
{"formula": "HfIn", "space_group": "P4/mmm", "property": "electric field gradients and quadrupole couplings", "method": {"name": "r²SCAN", "program": "dft", "known_error": "In our tests on 74 crystals, 83 quadrupole couplings of various elements lay typically 10% from the measured ones, and within 25% four times in five, though small ones can be far off."}, "notes": ["The gradients are for atoms at rest. Vzz is the tensor's principal value of largest size. A coupling is the size of eQVzz/h, for the isotope's tabulated quadrupole moment Q (Stone, IAEA, INDC(NDS)-0833, 2021).", "Spin–orbit coupling is left out, which can move the gradients at and beside Hf and In. In our tests it moved some heavy elements' by next to nothing, and Bi's in Bi₂Se₃ by over half."], "caution": "Some of these results are doubtful; see the notes after them.", "structure": {"cell": {"a": 3.1, "c": 4.442}, "sites": [["Hf", "1a", 0, 0, 0], ["In", "1d", 0.5, 0.5, 0.5]], "relaxed_in": "r²SCAN", "starting_structure": "a calculated one, made by putting other elements into a structure from the Materials Project or the Crystallography Open Database and relaxing it with the learned potential PET-OMat"}, "values": {"sites": {"Hf": {"Vzz_1e21_V_per_m2": 15.8, "asymmetry": 0.0, "isotope": "177Hf", "quadrupole_coupling_size_MHz": 1286, "highest_NQR_line_MHz": 276}, "In": {"Vzz_1e21_V_per_m2": -14.0, "asymmetry": 0.0, "Vzz_axis": "along c", "isotope": "115In", "quadrupole_coupling_size_MHz": 262, "highest_NQR_line_MHz": 43.6}}}, "ground_state": {"method": "r²SCAN", "program": "dft", "energy_above_hull_meV_per_atom": 0, "magnetic_order": "none"}, "notes_on_the_results": {"notes": ["By Löwdin's projections, In's p orbital along the axis of Vzz holds 0.96 electrons, and the two across it 0.72 each on average. These counts move charge from anions to cations, so they compare only between sites with like neighbours, and to about 0.03 electron. In our tests such counts followed large changes of a gradient, but not always those of about 10%.", "At Hf, a coarser mesh of k-points may change the gradient by up to a quarter, or by 0.04 × 10²¹ V/m² where it is small.", "The remaining notes are on the crystal's structure and ground state.", "Learned potentials relaxed some other structures of this formula and put them higher, and DFT didn't calculate them, so one may still be lower."]}, "run_times": {"this_property": ["r²SCAN single point with electric field gradients, 2 runs (2 atoms): 13 s (8,788 k-points) and 39 s (22,984 k-points) on 4 vCPUs (AMD EPYC).", "r²SCAN single point (2 atoms, 4,840 k-points): 15 s on 4 vCPUs (AMD EPYC).", "Together these used 4.5 vCPU-minutes."]}}